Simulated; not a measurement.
{"formula": "RhPdSi2", "space_group": "Pmc2_1", "property": "electric field gradients and quadrupole couplings", "method": {"name": "r²SCAN", "program": "our DFT code", "known_error": "In our tests on 74 crystals, 83 quadrupole couplings of various elements lay typically 10% from the measured ones, and within 25% four times in five, though small ones can be far off."}, "notes": ["The gradients are for atoms at rest. Vzz is the tensor's principal value of largest size. A coupling is the size of eQVzz/h, for the isotope's tabulated quadrupole moment Q (Stone, IAEA, INDC(NDS)-0833, 2021). A site's number counts its element's sites in the structure's order.", "The gradient at Pd is what is left of large parts that cancel. In our repeats of gradients over 0.3 × 10²¹ V/m² that passed our other checks, our DFT code's and VASP's sizes differed by over a quarter at 3 of 36 sites of Pd and 12 of 55 of Pt."], "caution": "Some of these results are doubtful; see the notes after them.", "structure": {"cell": {"a": 3.325, "b": 6.197, "c": 5.526}, "sites": [["Rh", "2a", 0, 0.0556, 0], ["Pd", "2b", 0.5, 0.4481, 0.0022], ["Si", "2a", 0, 0.3078, 0.3257], ["Si", "2b", 0.5, 0.1706, 0.6842]], "relaxed_in": "r²SCAN", "starting_structure": "a guess, made by putting other elements into another crystal's structure, and relaxing or resizing it with learned potentials"}, "values": {"sites": {"Rh": {"Vzz_1e21_V_per_m2": 3.79, "asymmetry": 0.47}, "Pd": {"Vzz_1e21_V_per_m2": 5.37, "asymmetry": 0.58, "Vzz_axis": "along a", "isotope": "105Pd", "quadrupole_coupling_size_MHz": 85.7, "highest_NQR_line_MHz": 24.3}, "Si1": {"Vzz_1e21_V_per_m2": -3.49, "asymmetry": 0.66}, "Si2": {"Vzz_1e21_V_per_m2": -2.48, "asymmetry": 0.78}}}, "ground_state": {"method": "r²SCAN", "program": "our DFT code", "energy_above_hull_meV_per_atom": 0, "magnetic_order": "none"}, "notes_on_the_results": {"notes": ["By Löwdin's projections, Pd's d orbitals hold 9.21 electrons, and dxy + dx²−y² − (dxz + dyz)/2 − dz² is −0.05, with z along the axis of Vzz. These counts move charge from anions to cations, so they compare only between sites with like neighbours, and to about 0.03 electron. A positive imbalance makes Vzz more positive, but uneven p orbitals, which aren't counted, often outweigh it.", "At Rh, Si1 and Si2, a coarser mesh of k-points may change the gradient by up to a quarter, or by 0.04 × 10²¹ V/m² where it is small."]}, "run_times": {"this_property": ["Our DFT code, r²SCAN single point with electric field gradients, 2 runs (8 atoms): 13 s (1,620 k-points) and 21 s (3,520 k-points) on 16 vCPUs (AMD EPYC).", "Our DFT code, r²SCAN single point (8 atoms, 792 k-points): 40 s on 4 vCPUs (AMD EPYC).", "Together these used 12 vCPU-minutes."]}}